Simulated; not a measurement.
{"formula": "ScPSe3S", "space_group": "P-1", "property": "point defect", "of": {"defect": "F on S's site"}, "method": {"name": "DD-RSH-CAM supercell at one k-point, with the atoms held where r²SCAN+rVV10 left them after a search in PBEsol, and corrected for its size", "program": "VASP 6.6.1, with our DFT code for the band gap and the permittivities, and pydefect 0.10.1 for the correction", "known_error": "Seventeen donors' levels were 0.19 eV from measured ones on average, but the six deeper than 0.1 eV were 0.4 off and the worst 1.7."}, "notes": ["Charges from +1 to −1 were calculated, in a supercell of 48 atoms whose images lie 10.5 Å apart. There, at one mean-value k-point, away from Γ, VASP relaxed twelve defect structures with PBEsol, and then, with r²SCAN+rVV10, the best at each charge that the defect held. A relaxation stops, often at its first step in the second functional, once it is predicted to gain under 4 meV more in the first or 8 meV in the second, and that gain is counted. One that runs out of steps may have up to 50 meV left. The size correction (after Kumagai and Oba) uses a static permittivity of 5.7 to 13.4 by axis.", "VASP then ran DD-RSH-CAM on four of the defect's structures and on the perfect cell, with the atoms held. Those are the states that were stable in r²SCAN or might become so, and the hybrid hasn't tested any other charge. The valence-band top is the perfect cell's highest level, moved by r²SCAN's step from its k-point to the true top, and the gap of 2.3 eV is DD-RSH-CAM's by our DFT code. DD-RSH-CAM's share of exact exchange falls from 100% at short range to 15% at long range, which is the inverse of the crystal's electronic permittivity, and is half way between at 0.4 Å.", "Only the nearest neighbours are listed, so longer bonds may be left out.", "The remaining notes are on the crystal's structure and ground state.", "The gap in r²SCAN+rVV10 is typically 20 to 30% too narrow, by our tests."], "caution": "Some of these results are doubtful; see the notes after them.", "structure": {"cell": {"a": 6.499, "b": 6.728, "c": 6.955, "alpha": 84.63, "beta": 89.45, "gamma": 78.54}, "sites": [["Sc", "2i", 0.2114, 0.1869, 0.0653], ["P", "2i", 0.3133, 0.7764, 0.8094], ["Se", "2i", 0.0642, 0.0531, 0.7401], ["Se", "2i", 0.119, 0.5439, 0.787], ["Se", "2i", 0.4127, 0.2636, 0.374], ["S", "2i", 0.4138, 0.7886, 0.0874]], "relaxed_in": "r²SCAN+rVV10", "starting_structure": "a calculated one from the Open Quantum Materials Database"}, "values": {"host_band_gap_eV": 2.35, "stable_charges": [1, 0, -1], "transition_levels": [{"charges": "+1/0", "above_valence_band_eV": 0.91, "below_conduction_band_eV": 1.43}, {"charges": "0/-1", "above_valence_band_eV": 1.26, "below_conduction_band_eV": 1.09}]}, "ground_state": {"method": "r²SCAN+rVV10", "program": "our DFT code", "energy_above_hull_meV_per_atom": 5, "magnetic_order": "none"}, "notes_on_the_results": {"notes": ["As the Fermi level rises through the gap, the defect's charge goes from +1 to 0, then −1. (+1/0) lies 0.91 eV above the valence-band top and 1.43 eV below the conduction-band bottom. (0/−1) lies 1.26 eV above the valence-band top and 1.09 eV below the conduction-band bottom.", "Counting from the valence-band top, the study from r²SCAN+rVV10's energies, in HSE06's gap of 2.0 eV, has (+1/0) unsettled at 0.68 eV; (0/−1) at 1.04 eV. That puts (0/−1) 0.96 eV below HSE06's conduction-band bottom. That study's energy at a charge of 0 isn't plain r²SCAN's, whose self-interaction tends to spread a carrier. The trapped hole's energy is taken from its orbital, as calculated in the same structure without that carrier.", "At a charge of +1, it has 2 Sc at 2.09 to 2.12 Å, where S had 1 P at 2.06 Å and 2 Sc at 2.68 to 2.73 Å (of which 1 P is now 2.92 Å away), and lies 0.8 Å off the site, and one P atom has moved 0.7 Å away from the defect's site. At a charge of 0, with one unpaired electron and 56% of the atoms' spin on one P and one Se, it has 2 Sc at 2.09 Å, where S had 1 P at 2.06 Å and 2 Sc at 2.68 to 2.73 Å (of which 1 P is now 3.28 Å away), and lies 0.8 Å off the site, and one P atom has moved 1.1 Å away from the defect's site. At a charge of −1, it has 2 Sc at 2.08 Å, where S had 1 P at 2.06 Å and 2 Sc at 2.68 to 2.73 Å (of which 1 P is now 3.57 Å away), and lies 0.7 Å off the site, and one P atom has moved 1.4 Å away from the defect's site.", "With self-interaction taken out, the study in r²SCAN traps a hole 1.04 eV from the valence-band top, at a charge of 0. Methods can differ by half an eV or more on such a carrier, even on one structure."]}, "run_times": {"this_property": ["Our DFT code, r²SCAN DFPT permittivity and Born charges with their ground state (12 atoms, 60 k-points, further k-points of its own for the field's response): 49 s on 16 vCPUs (AMD EPYC).", "Our DFT code, RPA@r²SCAN dielectric matrix at one q-point with its ground state (12 atoms, 2 k-points, 1,238 empty bands, 150 eV screening cutoff): 60 s on 16 vCPUs (Intel Xeon).", "Our DFT code, DD-RSH-CAM single point (12 atoms, 60 k-points): 2.7 min on 32 vCPUs (Intel Xeon).", "Our DFT code, DD-RSH-CAM's screened stand-in single point with band energies (12 atoms, 60 k-points, bands at 2 k-points): 2.9 min on 32 vCPUs (Intel Xeon).", "Our DFT code, r²SCAN single point (12 atoms, 36 k-points): 13 s on 4 vCPUs (AMD EPYC).", "Our DFT code, r²SCAN single point (12 atoms, 144 k-points): 13 s on 16 vCPUs (AMD EPYC).", "Our DFT code, r²SCAN single point with band energies (12 atoms, 36 k-points, bands at 101 k-points): 11 s on 16 vCPUs (AMD EPYC).", "Our DFT code, r²SCAN single point with band energies (12 atoms, 36 k-points, bands at 22 k-points): 18 s on 4 vCPUs (AMD EPYC).", "Our DFT code, HSE06 single point with band energies (12 atoms, 60 k-points, bands at 2 k-points): 2.8 min on 32 vCPUs (Intel Xeon).", "Our DFT code, r²SCAN single point with band energies (12 atoms, 72 k-points, bands at 4 k-points): 15 s on 4 vCPUs (AMD EPYC).", "Our DFT code, r²SCAN DFPT Γ-point phonons, permittivity and Born charges with their ground state (12 atoms, 60 k-points, further k-points of its own for the field's response): 69 s on 16 vCPUs (AMD EPYC).", "pydefect, finite-size charge corrections, 19 runs: 2 to 4 s each on 4 vCPUs (AMD EPYC), summing to 50 s.", "Its runs, timed or not, include those on the perfect crystal, and the semilocal search for the defect's structures."]}}